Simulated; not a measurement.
{"formula": "Ba4ZnGa3", "space_group": "Pmm2", "property": "relaxed structure and formation energy", "method": {"name": "r²SCAN", "program": "dft", "known_error": "On alloys and other crystals with few anions or none in our tests, it missed measured formation enthalpies by 0.05 eV per atom and volumes by 1.5% on average. Its competing phases and elements may have used any of our builds. Put on one zero, their energies agreed within 0.13 meV per atom in nine of ten, but about one magnetic run in fifty ended in another state."}, "notes": ["The hull is built from a list of measured and predicted phases of these elements, in the same method. Most of those were relaxed by a learned potential and then loosely by DFT, which in a few left the potential's cell as it was.", "The states at the Fermi level are averaged over about 0.1 eV.", "A label such as Ba1 counts that element's sites, in the structure's order.", "The formation energy is relative to bcc Ba, hcp Zn and α-Ga.", "Our list of phases has no other structure of this formula, so none was compared."], "caution": "Some of these results are doubtful; see the notes after them.", "structure": {"cell": {"a": 5.377, "b": 4.606, "c": 11.166}, "sites": [["Ba", "1a", 0, 0, 0], ["Ba", "1b", 0, 0.5, 0.2972], ["Ba", "1c", 0.5, 0, 0.5026], ["Ba", "1d", 0.5, 0.5, 0.7976], ["Zn", "1a", 0, 0, 0.6884], ["Ga", "1b", 0, 0.5, 0.6074], ["Ga", "1c", 0.5, 0, 0.1993], ["Ga", "1d", 0.5, 0.5, 0.0999]], "relaxed_in": "r²SCAN", "before_relaxation": {"source": "a guess, made by putting other elements into a known structure and scaling its cell", "space_group": "Pmm2", "cell": {"a": 4.431, "b": 5.044, "c": 12.955}, "sites": [["Ba", "1a", 0, 0, 0], ["Ba", "1b", 0, 0.5, 0.2965], ["Ba", "1c", 0.5, 0, 0.5009], ["Ba", "1d", 0.5, 0.5, 0.7947], ["Zn", "1a", 0, 0, 0.7101], ["Ga", "1b", 0, 0.5, 0.582], ["Ga", "1c", 0.5, 0, 0.2162], ["Ga", "1d", 0.5, 0.5, 0.0798]]}}, "values": {"formation_energy_eV_per_atom": -0.388, "energy_above_hull_meV_per_atom": 31, "cohesive_energy_eV_per_atom": 2.66, "band_gap_eV": 0.0, "states_at_fermi_level_per_eV_per_atom": 0.77, "unenhanced_sommerfeld_coefficient_mJ_per_K2_per_mol_of_atoms": 1.81, "density_g_per_cm3": 4.95, "volume_Å3_per_atom": 34.57, "magnetic_order": "ferromagnetic", "kind_of_order_is_decided_in_this_method": false, "net_moment_μB_per_formula_unit": 0.86, "dimensions_of_bonding": 3, "is_polar": true, "nearest_neighbours_Å": {"Zn–Ga": 2.47, "Ga–Ga": 2.56, "Ba–Ga": 3.38, "Ba–Zn": 3.4}, "neighbours": {"Ba1": "1 Zn at 3.48 Å, 6 Ga (2 at 3.49 and 4 at 3.71 Å) and 6 Ba (2 at 4.04 and 4 at 4.20 Å)", "Ba2": "7 Ga (1 at 3.46, 2 at 3.48 and 4 at 3.70 Å) and 6 Ba (2 at 4.04 and 4 at 4.22 Å)", "Ba3": "5 Ga (1 at 3.39 and 4 at 3.73 Å), 2 Zn at 3.40 Å and 6 Ba (2 at 4.02 and 4 at 4.22 Å)", "Ba4": "3 Ga (1 at 3.38 and 2 at 3.43 Å), 4 Zn at 3.74 Å and 6 Ba (2 at 4.02 and 4 at 4.20 Å)", "Zn": "2 Ga at 2.47 Å (137° apart) and 7 Ba (2 at 3.40, 1 at 3.48 and 4 at 3.74 Å)", "Ga1": "2 Zn at 2.47 Å (137° apart) and 7 Ba (2 at 3.43, 1 at 3.46 and 4 at 3.73 Å)", "Ga2 and Ga3": "2 Ga at 2.56 Å (129° apart) and 7 Ba at 3.38 to 3.71 Å"}, "lowest_mixture_of_other_formulas": [{"formula": "Ba8Ga7", "space_group": "P2_13", "share_of_atoms": 0.804, "formation_energy_eV_per_atom": -0.468, "structure_is_from": "the Materials Project"}, {"formula": "Ba2Zn3", "space_group": "Immm", "share_of_atoms": 0.166, "formation_energy_eV_per_atom": -0.215, "structure_is_from": "Alexandria"}, {"formula": "BaZn5", "space_group": "Cmcm", "share_of_atoms": 0.031, "formation_energy_eV_per_atom": -0.26, "structure_is_from": "the Materials Project"}], "energy_above_that_mixture_meV_per_atom": 31}, "notes_on_the_results": {"notes": ["DFT reaches this structure both by itself and after a learned potential has taken the relaxation's first steps. No distortion of lower symmetry was looked for, except any that an order of spins or orbitals brings, so the crystal may be unstable against one.", "The crystal's relaxation moved far from the starting structure.", "The relaxed crystal is itself among the listed phases, one from Alexandria.", "The magnetic order is undecided, since the lowest states are too close to rank with confidence. DFT often gives a metal weak moments that the real one lacks, so this one's may not be real."]}, "run_times": {"relaxation_and_ground_state": ["The learned potential PET-MAD, first guess at the structure, which DFT may not use (8 atoms): 13 s on 4 vCPUs (AMD EPYC).", "r²SCAN single point, 11 runs (8 atoms): from 17 s (120 k-points, light settings) to 2.4 min (120 k-points, spin-polarised, light settings) on 4 vCPUs (Intel Xeon), summing to 11 min.", "r²SCAN single point (8 atoms, 336 k-points, spin-polarised): 67 s on 16 vCPUs (Intel Xeon).", "r²SCAN relaxation, 3 runs (8 atoms, spin-polarised): from 8 s (60 k-points, 2 steps) to 65 s (60 k-points, 18 steps) on 16 vCPUs, summing to 2.1 min.", "r²SCAN single point with band energies (8 atoms, 336 k-points, bands at 158 k-points, spin-polarised): 29 s on 16 vCPUs (AMD EPYC).", "Together these used 1.7 vCPU-hours."]}}